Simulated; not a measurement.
{"material": "amorphous SiO₂/largely crystalline HfO₂ with an oxide layer of 75% Mg and 25% B", "family": "dipole layers between amorphous silica and largely crystalline hafnia", "design": {"dopant": "Mg", "codopant": "B", "share": 25}, "added_cations_1e14_per_cm2": {"B": 1.81, "Mg": 5.44}, "method": "Learned potentials made this structure. NEP89 quenched the two films, and PET-MAD relaxed them, and then, with every mass set to 25 u, melted the middle of the stack at 5000 K, held it at 3200 K for 4.5 ps, cooled it to 1400 K in 9 ps and then to 100 K, and relaxed it. r²SCAN at 500 eV (PAW, Γ point, dipole correction) then relaxed it for up to 12 steps, towards 0.12 eV/Å. Atoms tagged 0 stayed where the potentials put them, and those tagged 2 moved as one body. The undoped stacks' and crystalline oxides' values were calculated beforehand in the DFT code, with the same PAW files. A threshold shift is the vacuum step of a blank, which is the same stack with a layer of HfO₂, less this stack's.", "check_against_measurements": "This method missed its check: for six elements, differences between mean shifts were 0.32 V off, where 0.25 was allowed and predicting no change gives 0.44. That supports a large change's direction, and not its size. The other quantities are unchecked.", "limits": "There is no silicon channel, gate metal or fixed charge, and the layer was put at the interface by hand. The potentials have no explicit long-range electrostatics. PET-MAD's energies favour large dipoles more than r²SCAN's do, so it probably exaggerates differences between layers. The slab's free faces can set its gap. The melt's height is fixed by an assumed volume for each oxide, which the added thickness mostly repeats.", "note": "This is one small glass. Its step scatters from glass to glass by 0.6 to 1.2 V, depending on the layer, so only the mean of many is a prediction. A state's shares are as the DFT code divides it among the atoms, and another division would give other shares.", "zero_of_the_shifts": "The blank only adds HfO₂ to HfO₂, which should shift nothing, yet its vacuum step lies 0.26 ± 0.05 V from that of the stack with no layer, for an unknown cause. So the zero of these shifts is unsure by about that much, and those from the blank were mostly more negative than the measured ones. This layer's mean shift is negative from the blank and positive from the stack with no layer, so the calculation doesn't show which way it moves a threshold.", "threshold_shift_of_all_cells_V": {"mean": -0.248, "standard_error": 0.075, "cells": 127, "mean_from_the_stack_with_no_layer": 0.017}, "r2SCAN": {"vacuum_step_hafnia_less_silica_eV": -0.149, "slab_gap_eV": 4.246, "highest_filled_state_shares": {"Si": 0.0, "O": 0.95, "Hf": 0.04, "Mg": 0.0, "B": 0.0}, "lowest_empty_state_shares": {"Si": 0.23, "O": 0.67, "Hf": 0.04, "Mg": 0.06, "B": 0.0}, "threshold_shift_V": -1.269, "largest_force_left_eV_per_angstrom": 0.092, "dopants": {"B": {"effective_coordination_number": 2.92, "oxygen_bond_angstrom": 1.366, "share_of_its_oxygens_on_Si": 0.0, "share_of_its_oxygens_on_Hf": 1.0}, "Mg": {"effective_coordination_number": 4.66, "oxygen_bond_angstrom": 2.057, "share_of_its_oxygens_on_Si": 0.63, "share_of_its_oxygens_on_Hf": 0.7}}, "Si_O_Si_bridges": 39, "oxygens_on_one_Si": 18, "O_O_bonds": 0}, "structure_from_the_learned_potentials": {"cell_angstrom": [10.5, 10.5, 28.0], "elements": "Si O O Si Si Si Si O O Si Si O Si O O O O O O Si O O Si O O O O Si O Si O Si O O O O O O Si O O O Si O Si O Si Si O Si O Si Si O O Si O O O O O O O Si O Si O O O O O O O O O Hf Hf Hf O O O Hf O Hf O Hf O Hf Hf Hf O O O Hf O O Hf Hf O O Hf Hf O O O Hf O O Hf O O Hf O O O O O Hf Hf O O Hf O O Hf O O Hf Hf O O O O O O O O O O O Hf O O O Mg O O Mg O Mg B Mg O O O Mg O B O O Mg", "tags": "00011000001101010111011001100101111101110100111110001101111001001010101012121222221222212211211211212121112211121121212211221222211121121121112211111111111111111", "positions_angstrom": [[0.76, 0.581, 5.98], [4.452, 4.374, 8.146], [8.65, 3.185, 6.869], [5.308, 4.397, 15.049], [9.666, 3.765, 10.534], [4.683, 7.5, 6.679], [5.706, 1.906, 6.072], [0.191, 9.733, 6.687], [2.17, 0.05, 5.328], [8.631, 1.666, 6.28], [7.248, 5.597, 10.661], [4.464, 6.28, 10.005], [9.533, 9.768, 7.829], [8.139, 0.84, 15.007], [4.379, 6.017, 6.067], [8.418, 4.518, 11.301], [1.183, 1.844, 6.905], [9.572, 2.15, 10.425], [2.182, 5.424, 12.642], [6.225, 0.106, 11.238], [5.341, 3.475, 5.808], [5.794, 10.471, 9.645], [4.854, 2.082, 13.245], [3.704, 10.429, 7.582], [3.813, 7.754, 8.035], [3.41, 8.757, 10.432], [0.578, 4.335, 11.077], [9.352, 4.511, 7.473], [2.787, 3.875, 6.169], [9.646, 10.318, 18.632], [4.206, 8.718, 5.689], [3.937, 8.838, 12.001], [10.283, 10.268, 9.258], [6.57, 5.418, 15.066], [7.054, 6.43, 12.017], [6.368, 7.959, 15.96], [7.197, 1.58, 5.53], [5.552, 9.216, 11.921], [4.633, 4.701, 9.727], [6.16, 4.467, 10.214], [8.646, 0.603, 7.522], [3.571, 3.807, 10.593], [1.56, 3.396, 7.117], [2.054, 3.38, 8.662], [3.332, 7.356, 9.596], [7.68, 3.13, 14.854], [1.236, 5.814, 11.401], [2.698, 2.607, 9.901], [1.933, 6.574, 10.082], [7.62, 7.162, 7.828], [9.89, 1.242, 5.287], [4.726, 0.668, 8.613], [10.097, 7.306, 13.458], [1.57, 1.652, 10.623], [8.622, 8.436, 7.825], [0.079, 0.868, 10.437], [7.417, 6.675, 9.41], [3.79, 1.502, 9.581], [3.922, 5.172, 14.799], [9.582, 4.357, 9.069], [0.354, 4.46, 6.838], [0.194, 0.112, 11.866], [4.675, 0.869, 5.353], [4.265, 4.461, 6.522], [7.743, 10.27, 11.626], [3.661, 10.243, 5.957], [5.499, 3.565, 13.594], [8.454, 5.859, 7.244], [0.174, 10.41, 17.323], [5.608, 1.663, 7.69], [5.573, 1.441, 11.911], [6.298, 7.531, 6.941], [10.244, 4.916, 19.127], [6.642, 1.546, 22.711], [5.228, 8.796, 19.069], [5.204, 1.545, 21.185], [6.542, 1.69, 16.241], [10.459, 5.04, 21.181], [6.316, 10.294, 20.898], [9.087, 5.039, 22.649], [3.79, 6.8, 20.706], [10.454, 1.544, 21.182], [9.111, 2.065, 13.236], [5.201, 8.546, 21.191], [3.788, 10.298, 20.703], [7.789, 10.293, 22.283], [9.048, 3.284, 20.698], [1.005, 4.643, 16.792], [7.792, 6.792, 22.283], [7.792, 3.289, 22.281], [2.846, 10.357, 16.398], [9.927, 1.389, 19.142], [3.83, 8.55, 22.663], [1.43, 1.334, 16.454], [5.205, 3.346, 16.351], [9.042, 6.794, 20.698], [9.66, 6.773, 18.481], [3.815, 10.404, 18.33], [1.39, 8.545, 22.71], [0.763, 0.626, 14.485], [2.539, 6.794, 22.288], [6.709, 8.85, 17.825], [6.325, 3.293, 20.89], [2.737, 8.628, 18.442], [5.547, 10.473, 16.946], [9.158, 3.198, 18.496], [1.075, 3.292, 20.89], [6.648, 5.04, 22.711], [4.064, 3.284, 18.541], [7.665, 7.07, 18.099], [7.511, 2.542, 17.714], [2.541, 3.292, 22.284], [9.065, 8.599, 13.334], [3.764, 7.392, 12.601], [1.068, 6.794, 20.897], [2.661, 1.684, 18.159], [1.066, 10.295, 20.897], [8.134, 6.532, 16.004], [2.537, 10.296, 22.287], [9.082, 8.544, 22.653], [8.129, 10.15, 18.103], [2.712, 6.77, 14.182], [3.832, 1.545, 22.659], [3.797, 3.291, 20.702], [9.6, 0.116, 13.563], [6.317, 6.795, 20.9], [1.395, 5.042, 22.71], [10.453, 8.545, 21.183], [5.208, 5.042, 21.186], [9.591, 7.756, 16.564], [1.381, 5.464, 15.091], [10.205, 8.743, 19.068], [9.038, 10.295, 20.696], [4.833, 5.06, 19.117], [0.016, 2.84, 17.113], [6.642, 8.544, 22.713], [9.208, 5.154, 16.989], [4.58, 6.842, 17.092], [1.39, 1.548, 22.712], [5.03, 1.562, 19.056], [3.277, 6.618, 18.576], [2.59, 4.639, 18.057], [3.836, 5.043, 22.655], [9.082, 1.539, 22.656], [7.687, 4.838, 13.424], [1.213, 6.668, 17.736], [9.093, 6.189, 14.162], [1.077, 8.638, 17.242], [4.105, 8.077, 15.144], [1.948, 0.831, 12.769], [5.004, 7.57, 16.039], [2.454, 3.926, 14.04], [5.244, 1.144, 14.526], [0.978, 7.857, 14.109], [3.292, 9.962, 12.958], [4.101, 10.069, 14.93], [3.243, 2.297, 13.113], [8.332, 2.094, 14.34], [2.057, 3.069, 15.73], [0.001, 6.76, 11.947], [7.409, 8.356, 12.207]]}, "structure_after_r2SCAN": {"cell_angstrom": [10.5, 10.5, 28.0], "elements": "Si O O Si Si Si Si O O Si Si O Si O O O O O O Si O O Si O O O O Si O Si O Si O O O O O O Si O O O Si O Si O Si Si O Si O Si Si O O Si O O O O O O O Si O Si O O O O O O O O O Hf Hf Hf O O O Hf O Hf O Hf O Hf Hf Hf O O O Hf O O Hf Hf O O Hf Hf O O O Hf O O Hf O O Hf O O O O O Hf Hf O O Hf O O Hf O O Hf Hf O O O O O O O O O O O Hf O O O Mg O O Mg O Mg B Mg O O O Mg O B O O Mg", "tags": "00011000001101010111011001100101111101110100111110001101111001001010101012121222221222212211211211212121112211121121212211221222211121121121112211111111111111111", "positions_angstrom": [[0.76, 0.581, 5.98], [4.452, 4.374, 8.146], [8.65, 3.185, 6.869], [5.278, 4.4, 14.879], [9.646, 3.726, 10.517], [4.683, 7.5, 6.679], [5.706, 1.906, 6.072], [0.191, 9.733, 6.687], [2.17, 0.05, 5.328], [8.631, 1.666, 6.28], [7.231, 5.577, 10.63], [4.456, 6.279, 9.995], [9.533, 9.768, 7.829], [8.081, 0.75, 14.86], [4.379, 6.017, 6.067], [8.391, 4.476, 11.269], [1.183, 1.844, 6.905], [9.552, 2.116, 10.363], [2.231, 5.424, 12.464], [6.234, 0.076, 11.175], [5.341, 3.475, 5.808], [5.794, 10.425, 9.589], [4.822, 2.091, 13.093], [3.704, 10.429, 7.582], [3.813, 7.754, 8.035], [3.363, 8.77, 10.355], [0.567, 4.278, 11.051], [9.352, 4.511, 7.473], [2.787, 3.875, 6.169], [9.648, 10.353, 18.37], [4.206, 8.718, 5.689], [3.912, 8.84, 11.913], [10.287, 10.236, 9.234], [6.567, 5.371, 14.902], [7.012, 6.395, 11.98], [6.436, 7.956, 15.6], [7.197, 1.58, 5.53], [5.528, 9.207, 11.858], [4.623, 4.702, 9.723], [6.156, 4.448, 10.168], [8.646, 0.603, 7.522], [3.569, 3.8, 10.577], [1.56, 3.396, 7.117], [2.054, 3.38, 8.662], [3.316, 7.343, 9.566], [7.592, 3.031, 14.646], [1.228, 5.783, 11.273], [2.692, 2.596, 9.9], [1.909, 6.533, 9.94], [7.62, 7.162, 7.828], [9.89, 1.242, 5.287], [4.726, 0.668, 8.613], [10.091, 7.247, 13.308], [1.546, 1.63, 10.582], [8.622, 8.436, 7.825], [0.061, 0.84, 10.408], [7.409, 6.67, 9.395], [3.788, 1.493, 9.583], [3.898, 5.194, 14.68], [9.582, 4.357, 9.069], [0.354, 4.46, 6.838], [0.174, 0.052, 11.806], [4.675, 0.869, 5.353], [4.265, 4.461, 6.522], [7.74, 10.216, 11.553], [3.661, 10.243, 5.957], [5.427, 3.594, 13.414], [8.454, 5.859, 7.244], [0.137, 10.434, 17.025], [5.608, 1.663, 7.69], [5.593, 1.436, 11.8], [6.298, 7.531, 6.941], [10.428, 4.949, 18.773], [6.786, 1.572, 22.366], [5.319, 8.803, 18.768], [5.348, 1.571, 20.84], [6.514, 1.653, 16.109], [10.604, 5.066, 20.836], [6.46, 10.32, 20.553], [9.231, 5.065, 22.304], [3.935, 6.826, 20.36], [10.598, 1.57, 20.837], [9.097, 1.958, 13.108], [5.346, 8.572, 20.846], [3.933, 10.324, 20.357], [7.934, 10.319, 21.938], [9.193, 3.311, 20.352], [1.066, 4.646, 16.561], [7.936, 6.819, 21.938], [7.937, 3.316, 21.936], [2.779, 10.266, 16.219], [9.98, 1.437, 18.821], [3.975, 8.576, 22.318], [1.456, 1.358, 16.279], [5.191, 3.343, 16.168], [9.186, 6.821, 20.353], [9.759, 6.811, 18.148], [3.859, 10.389, 18.093], [1.534, 8.571, 22.365], [0.787, 0.636, 14.347], [2.684, 6.821, 21.942], [6.76, 8.837, 17.497], [6.469, 3.319, 20.544], [2.788, 8.618, 18.256], [5.497, 10.369, 16.623], [9.206, 3.268, 18.192], [1.22, 3.318, 20.545], [6.792, 5.067, 22.366], [4.138, 3.317, 18.21], [7.733, 7.1, 17.821], [7.565, 2.587, 17.453], [2.685, 3.319, 21.939], [9.042, 8.526, 13.222], [3.74, 7.371, 12.444], [1.213, 6.821, 20.552], [2.709, 1.658, 17.952], [1.211, 10.322, 20.551], [8.139, 6.512, 15.761], [2.681, 10.322, 21.942], [9.227, 8.571, 22.308], [8.118, 10.187, 17.844], [2.697, 6.762, 14.024], [3.976, 1.571, 22.314], [3.942, 3.317, 20.356], [9.614, 0.027, 13.525], [6.461, 6.822, 20.554], [1.54, 5.068, 22.365], [10.598, 8.572, 20.838], [5.353, 5.068, 20.841], [9.598, 7.768, 16.238], [1.324, 5.402, 14.805], [10.267, 8.772, 18.74], [9.183, 10.322, 20.351], [4.96, 5.059, 18.776], [0.043, 2.868, 16.803], [6.787, 8.57, 22.368], [9.211, 5.143, 16.758], [4.71, 6.892, 16.849], [1.534, 1.574, 22.366], [5.161, 1.583, 18.654], [3.358, 6.643, 18.295], [2.668, 4.689, 17.8], [3.98, 5.07, 22.31], [9.227, 1.566, 22.311], [7.67, 4.726, 13.311], [1.294, 6.728, 17.358], [9.109, 6.091, 13.958], [1.183, 8.732, 16.937], [4.126, 8.076, 14.913], [1.927, 0.803, 12.667], [5.076, 7.58, 15.75], [2.45, 3.918, 13.838], [5.196, 1.184, 14.388], [0.965, 7.848, 13.937], [3.274, 9.958, 12.866], [4.127, 10.068, 14.817], [3.216, 2.283, 12.914], [8.268, 1.992, 14.17], [2.176, 3.068, 15.562], [-0.002, 6.74, 11.784], [7.356, 8.315, 12.173]]}, "run_times": ["melt and quench of 2 cells with the learned potential PET-MAD, 64 runs (161 atoms): 2,740 to 5,607 s each on 4 vCPUs (AMD EPYC, Intel Xeon).", "r²SCAN relaxation, 128 runs (161 atoms): 110 to 922 s each on 16 vCPUs (AMD EPYC, Intel Xeon).", "HSE06 single point, 4 runs (161 atoms): 529 to 701 s each on 16 vCPUs (AMD EPYC, Intel Xeon)."]}